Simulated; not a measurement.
{"material": "amorphous SiO₂/largely crystalline HfO₂ with an oxide layer of Y", "family": "dipole layers between amorphous silica and largely crystalline hafnia", "design": {"dopant": "Y", "codopant": null, "share": 50}, "added_cations_1e14_per_cm2": {"Y": 7.26}, "method": "Learned potentials made this structure. NEP89 quenched the two films, and PET-MAD relaxed them, and then, with every mass set to 25 u, melted the middle of the stack at 5000 K, held it at 3200 K for 4.5 ps, cooled it to 1400 K in 9 ps and then to 100 K, and relaxed it. r²SCAN at 500 eV (PAW, Γ point, dipole correction) then relaxed it for up to 12 steps, towards 0.12 eV/Å. Atoms tagged 0 stayed where the potentials put them, and those tagged 2 moved as one body. The undoped stacks' and crystalline oxides' values were calculated beforehand in the DFT code, with the same PAW files. A threshold shift is the vacuum step of a blank, which is the same stack with a layer of HfO₂, less this stack's.", "check_against_measurements": "This method missed its check: for six elements, differences between mean shifts were 0.32 V off, where 0.25 was allowed and predicting no change gives 0.44. That supports a large change's direction, and not its size. The other quantities are unchecked. Measured with Y alone, in other stacks: −0.14 V for 0.1 nm of its oxide, and −0.22 V for 0.7 nm (Zheng et al., IEEE Transactions on Electron Devices, 2022).", "limits": "There is no silicon channel, gate metal or fixed charge, and the layer was put at the interface by hand. The potentials have no explicit long-range electrostatics. PET-MAD's energies favour large dipoles more than r²SCAN's do, so it probably exaggerates differences between layers. The slab's free faces can set its gap. The melt's height is fixed by an assumed volume for each oxide, which the added thickness mostly repeats.", "note": "This is one small glass. Its step scatters from glass to glass by 0.6 to 1.2 V, depending on the layer, so only the mean of many is a prediction. A state's shares are as the DFT code divides it among the atoms, and another division would give other shares.", "zero_of_the_shifts": "The blank only adds HfO₂ to HfO₂, which should shift nothing, yet its vacuum step lies 0.26 ± 0.05 V from that of the stack with no layer, for an unknown cause. So the zero of these shifts is unsure by about that much, and those from the blank were mostly more negative than the measured ones.", "threshold_shift_of_all_cells_V": {"mean": -0.468, "standard_error": 0.07, "cells": 128, "mean_from_the_stack_with_no_layer": -0.203}, "r2SCAN": {"vacuum_step_hafnia_less_silica_eV": -2.311, "slab_gap_eV": 3.688, "highest_filled_state_shares": {"O": 0.95, "Si": 0.03, "Hf": 0.01, "Y": 0.01}, "lowest_empty_state_shares": {"O": 0.4, "Si": 0.0, "Hf": 0.6, "Y": 0.0}, "threshold_shift_V": 0.722, "largest_force_left_eV_per_angstrom": 0.105, "dopants": {"Y": {"effective_coordination_number": 5.31, "oxygen_bond_angstrom": 2.263, "share_of_its_oxygens_on_Si": 0.29, "share_of_its_oxygens_on_Hf": 0.76}}, "Si_O_Si_bridges": 42, "oxygens_on_one_Si": 12, "O_O_bonds": 0}, "structure_from_the_learned_potentials": {"cell_angstrom": [10.5, 10.5, 29.0], "elements": "O Si O O Si O O O O O O O Si Si O O Si Si O O Si O O O O O O Si Si O Si Si O Si Si Si O Si O O O Si Si O O O O O Si Si O O Si Si O O O O O O Si O O O O Si O O O O Si O O O O Hf O O Hf O O O O O O O Hf O O O O O O Hf O O O O Hf O O O Hf Hf O O Hf Hf O O O O O O O O Hf O Hf O Hf Hf O Hf O Hf O Hf O Hf Hf O Hf O O Hf O Hf Hf O O Hf O Hf O Y O Y Y Y O O O Y O Y Y O O O O Y O O", "tags": "11101010001001110000010010011111101100010101111100010010000101001011001012222211221111222121212211221211112221111112122212222121211121212221121111111111111111111111", "positions_angstrom": [[1.552, 3.299, 9.483], [3.043, 6.863, 13.476], [0.139, 10.46, 10.324], [10.174, 3.996, 5.111], [4.391, 1.652, 10.811], [6.128, 1.006, 5.589], [5.873, 1.341, 10.248], [4.032, 7.667, 8.212], [0.287, 7.834, 7.427], [8.171, 8.088, 7.777], [5.221, 9.704, 13.264], [9.475, 1.37, 5.502], [5.433, 10.312, 6.483], [3.089, 3.655, 9.246], [9.749, 8.253, 9.725], [1.854, 8.284, 10.153], [9.619, 8.668, 8.177], [2.504, 10.096, 6.745], [2.319, 4.42, 5.49], [2.261, 8.677, 5.943], [0.765, 8.012, 5.883], [6.932, 6.88, 9.879], [1.303, 0.606, 6.372], [10.314, 9.224, 5.272], [9.362, 0.217, 15.7], [5.412, 8.695, 6.166], [7.575, 3.194, 5.413], [2.922, 2.611, 16.423], [4.205, 9.373, 11.992], [3.736, 4.727, 10.299], [6.886, 6.471, 11.434], [9.286, 0.879, 10.584], [9.98, 4.519, 9.794], [4.936, 7.294, 6.908], [4.508, 4.521, 11.706], [0.436, 3.555, 10.643], [6.409, 2.52, 7.715], [6.594, 1.3, 8.777], [6.242, 6.45, 7.355], [3.707, 2.165, 9.45], [8.523, 5.543, 8.335], [0.398, 8.87, 10.719], [10.264, 0.127, 6.156], [8.154, 1.085, 9.373], [3.873, 1.46, 15.771], [1.555, 6.481, 13.898], [4.446, 2.882, 11.902], [8.263, 6.185, 12.233], [9.132, 2.937, 5.82], [0.816, 5.0, 5.743], [6.099, 10.469, 7.966], [3.193, 8.233, 12.613], [6.217, 2.586, 6.09], [9.75, 4.507, 8.209], [1.081, 4.181, 11.936], [9.269, 3.171, 7.424], [0.504, 5.069, 7.341], [4.152, 6.164, 6.032], [0.719, 6.55, 5.179], [4.341, 8.966, 10.402], [3.755, 4.588, 6.262], [3.73, 5.409, 12.859], [2.544, 9.824, 8.337], [3.454, 4.271, 7.826], [0.131, 8.506, 12.245], [7.463, 6.754, 8.348], [3.738, 0.471, 11.722], [8.668, 0.337, 11.974], [3.888, 0.28, 6.342], [4.923, 3.544, 5.764], [3.191, 8.64, 9.273], [9.679, 10.195, 7.619], [1.551, 0.706, 19.181], [2.79, 2.437, 21.869], [0.065, 2.429, 22.064], [4.194, 7.679, 22.359], [2.823, 0.68, 23.82], [8.074, 0.681, 23.82], [8.123, 5.952, 19.811], [6.238, 8.001, 16.452], [0.058, 5.926, 22.068], [8.068, 4.18, 23.834], [3.978, 4.059, 20.202], [4.105, 6.999, 14.738], [3.963, 9.396, 18.038], [1.244, 5.967, 17.724], [9.441, 4.176, 22.359], [2.818, 4.178, 23.829], [0.384, 0.674, 23.878], [6.682, 9.727, 18.401], [2.782, 5.923, 21.872], [6.27, 2.172, 18.814], [8.032, 5.924, 21.874], [6.039, 7.909, 14.242], [8.041, 2.44, 21.873], [0.065, 9.424, 22.06], [6.808, 7.488, 19.579], [9.283, 9.356, 18.086], [1.532, 2.428, 23.451], [8.071, 7.677, 23.824], [1.419, 8.199, 19.091], [5.63, 7.684, 23.889], [5.314, 7.875, 18.273], [10.422, 7.46, 17.851], [1.454, 3.926, 19.553], [9.277, 4.179, 20.198], [4.194, 4.18, 22.358], [6.783, 2.432, 23.456], [5.311, 9.428, 22.067], [5.75, 4.143, 16.693], [8.832, 0.675, 20.19], [5.558, 3.568, 14.044], [9.323, 7.669, 20.196], [6.827, 4.447, 19.69], [9.19, 2.408, 18.095], [0.38, 7.677, 23.884], [4.881, 4.961, 15.166], [5.634, 0.68, 23.881], [9.446, 7.675, 22.356], [5.627, 4.18, 23.888], [8.089, 9.302, 19.745], [4.2, 0.682, 22.355], [2.819, 7.677, 23.826], [6.778, 5.929, 23.459], [5.316, 2.432, 22.066], [8.015, 2.539, 19.715], [5.308, 5.932, 22.073], [2.787, 9.513, 19.704], [2.789, 9.427, 21.871], [5.262, 4.049, 18.575], [9.266, 0.978, 13.789], [9.62, 5.036, 14.402], [1.531, 9.424, 23.451], [6.553, 5.976, 14.543], [8.041, 9.427, 21.872], [2.627, 2.362, 19.802], [0.377, 4.176, 23.885], [9.451, 0.676, 22.354], [6.781, 9.429, 23.453], [3.955, 0.728, 20.227], [7.725, 2.152, 13.908], [1.527, 5.924, 23.455], [6.514, 0.261, 15.862], [7.973, 9.323, 16.291], [5.968, 7.504, 12.259], [2.616, 6.01, 19.522], [9.951, 2.314, 10.96], [5.63, 1.361, 14.178], [1.047, 4.152, 14.022], [7.707, 4.384, 13.547], [1.338, 2.43, 16.804], [4.479, 6.008, 18.22], [9.835, 7.918, 16.037], [9.811, 7.218, 13.8], [3.976, 7.824, 20.165], [5.21, 0.7, 17.584], [10.458, 0.787, 17.564], [9.094, 5.942, 18.075], [0.23, 2.151, 13.92], [2.992, 3.981, 15.536], [7.898, 8.652, 14.379], [0.028, 4.183, 18.023], [6.087, 4.974, 11.605], [3.654, 2.669, 17.96]]}, "structure_after_r2SCAN": {"cell_angstrom": [10.5, 10.5, 29.0], "elements": "O Si O O Si O O O O O O O Si Si O O Si Si O O Si O O O O O O Si Si O Si Si O Si Si Si O Si O O O Si Si O O O O O Si Si O O Si Si O O O O O O Si O O O O Si O O O O Si O O O O Hf O O Hf O O O O O O O Hf O O O O O O Hf O O O O Hf O O O Hf Hf O O Hf Hf O O O O O O O O Hf O Hf O Hf Hf O Hf O Hf O Hf O Hf Hf O Hf O O Hf O Hf Hf O O Hf O Hf O Y O Y Y Y O O O Y O Y Y O O O O Y O O", "tags": "11101010001001110000010010011111101100010101111100010010000101001011001012222211221111222121212211221211112221111112122212222121211121212221121111111111111111111111", "positions_angstrom": [[1.558, 3.235, 9.488], [3.071, 6.96, 13.391], [0.185, 10.512, 10.237], [10.174, 3.996, 5.111], [4.392, 1.679, 10.758], [6.128, 1.006, 5.589], [5.883, 1.325, 10.259], [4.032, 7.667, 8.212], [0.287, 7.834, 7.427], [8.171, 8.088, 7.777], [5.251, 9.82, 13.136], [9.475, 1.37, 5.502], [5.433, 10.312, 6.483], [3.077, 3.661, 9.232], [9.765, 8.288, 9.734], [1.875, 8.277, 10.134], [9.619, 8.668, 8.177], [2.504, 10.096, 6.745], [2.319, 4.42, 5.49], [2.261, 8.677, 5.943], [0.765, 8.012, 5.883], [6.938, 6.94, 9.859], [1.303, 0.606, 6.372], [10.314, 9.224, 5.272], [9.358, 0.477, 15.524], [5.412, 8.695, 6.166], [7.575, 3.194, 5.413], [2.979, 2.81, 16.222], [4.199, 9.462, 11.912], [3.707, 4.722, 10.302], [6.894, 6.513, 11.395], [9.304, 0.884, 10.51], [9.977, 4.483, 9.789], [4.936, 7.294, 6.908], [4.541, 4.551, 11.676], [0.447, 3.541, 10.635], [6.409, 2.52, 7.715], [6.594, 1.3, 8.777], [6.242, 6.45, 7.355], [3.756, 2.195, 9.391], [8.523, 5.543, 8.335], [0.442, 8.931, 10.67], [10.264, 0.127, 6.156], [8.165, 1.129, 9.333], [3.913, 1.663, 15.557], [1.585, 6.567, 13.798], [4.49, 2.896, 11.872], [8.286, 6.252, 12.188], [9.132, 2.937, 5.82], [0.816, 5.0, 5.743], [6.099, 10.469, 7.966], [3.2, 8.334, 12.548], [6.217, 2.586, 6.09], [9.75, 4.507, 8.209], [1.105, 4.257, 11.877], [9.269, 3.171, 7.424], [0.504, 5.069, 7.341], [4.152, 6.164, 6.032], [0.719, 6.55, 5.179], [4.364, 9.028, 10.345], [3.755, 4.588, 6.262], [3.78, 5.49, 12.811], [2.544, 9.824, 8.337], [3.454, 4.271, 7.826], [0.201, 8.645, 12.217], [7.463, 6.754, 8.348], [3.668, 0.529, 11.647], [8.669, 0.292, 11.869], [3.888, 0.28, 6.342], [4.923, 3.544, 5.764], [3.202, 8.646, 9.249], [9.679, 10.195, 7.619], [1.595, 0.976, 18.948], [2.85, 2.745, 21.611], [0.124, 2.737, 21.805], [4.254, 7.986, 22.101], [2.882, 0.988, 23.562], [8.134, 0.988, 23.562], [8.221, 6.246, 19.552], [6.281, 8.233, 16.288], [0.118, 6.233, 21.81], [8.128, 4.487, 23.576], [4.008, 4.352, 19.963], [4.133, 7.135, 14.646], [4.032, 9.679, 17.811], [1.335, 6.262, 17.461], [9.501, 4.484, 22.101], [2.878, 4.485, 23.571], [0.444, 0.982, 23.62], [6.738, 10.007, 18.183], [2.842, 6.231, 21.614], [6.326, 2.429, 18.666], [8.092, 6.231, 21.615], [6.073, 8.069, 14.128], [8.101, 2.747, 21.615], [0.125, 9.731, 21.802], [6.896, 7.778, 19.356], [9.334, 9.614, 17.849], [1.592, 2.736, 23.193], [8.131, 7.984, 23.566], [1.498, 8.486, 18.857], [5.69, 7.991, 23.631], [5.367, 8.144, 18.09], [10.518, 7.75, 17.611], [1.497, 4.2, 19.22], [9.358, 4.489, 19.955], [4.254, 4.488, 22.1], [6.843, 2.739, 23.198], [5.371, 9.736, 21.809], [5.819, 4.256, 16.51], [8.935, 0.978, 19.916], [5.621, 3.734, 13.898], [9.404, 7.965, 19.955], [6.923, 4.752, 19.401], [9.228, 2.736, 17.819], [0.44, 7.985, 23.626], [4.942, 5.132, 15.012], [5.694, 0.988, 23.623], [9.506, 7.982, 22.098], [5.687, 4.487, 23.63], [8.157, 9.594, 19.499], [4.26, 0.989, 22.097], [2.879, 7.984, 23.568], [6.838, 6.236, 23.201], [5.375, 2.74, 21.808], [8.097, 2.851, 19.459], [5.368, 6.239, 21.814], [2.848, 9.809, 19.45], [2.849, 9.735, 21.612], [5.324, 4.294, 18.375], [9.327, 1.125, 13.589], [9.693, 5.149, 14.465], [1.591, 9.732, 23.193], [6.618, 6.142, 14.482], [8.101, 9.735, 21.614], [2.645, 2.644, 19.554], [0.437, 4.483, 23.627], [9.511, 0.984, 22.096], [6.841, 9.736, 23.195], [4.01, 1.027, 19.978], [7.777, 2.288, 13.677], [1.587, 6.231, 23.197], [6.547, 0.483, 15.652], [7.994, 9.578, 16.092], [5.967, 7.55, 12.199], [2.683, 6.274, 19.253], [9.966, 2.302, 11.01], [5.666, 1.541, 13.938], [1.095, 4.253, 13.95], [7.804, 4.515, 13.542], [1.383, 2.659, 16.561], [4.567, 6.26, 17.986], [9.987, 8.211, 15.805], [9.863, 7.347, 13.702], [4.047, 8.11, 19.926], [5.273, 0.984, 17.377], [10.467, 1.069, 17.354], [9.174, 6.246, 17.809], [0.319, 2.252, 13.796], [3.052, 4.196, 15.379], [7.934, 8.81, 14.24], [0.086, 4.487, 17.65], [6.103, 5.023, 11.526], [3.707, 2.89, 17.748]]}, "run_times": ["melt and quench of 2 cells with the learned potential PET-MAD, 64 runs (164 atoms): 2,638 to 8,267 s each on 4 vCPUs (AMD EPYC, Intel Xeon).", "r²SCAN relaxation, 128 runs (164 atoms): 107 to 719 s each on 16 vCPUs (AMD EPYC, Intel Xeon).", "HSE06 single point, 4 runs (164 atoms): 399 to 619 s each on 16 vCPUs (AMD EPYC, Intel Xeon)."]}